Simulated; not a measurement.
{"material": "amorphous Si₆₇C₃₃ at 2.203 g/cm³", "family": "covalent amorphous films", "design": {"base": "Si", "second": "C", "second_percent": 33, "third": null, "third_percent": 0, "fourth": null, "fourth_percent": 0, "packing": 89}, "nominal_atomic_percent": {"C": 33.0, "Si": 67.0}, "method": "One cell of this glass, which learned potentials quenched from the melt and DFT then relaxed. One cell's values scatter about the glass's. Springs hindered gas molecules from forming while it was hot, and where there is Si they also hinder any O from bonding to C or H. The density is an input. So fast a quench leaves far more dangling bonds than a real film has, and the composition may really crystallise or unmix. VASP then calculated the cells in r²SCAN+rVV10 at one k-point, without spin. A learned potential proposes how the ions follow a strain or a field, and directions in which it slides are pinned. That can leave one cell's modulus a fifth too high. The moduli are Voigt's averages, an upper bound. Neighbours are counted within 0.4 Å of the sum of their covalent radii but not across four-membered rings, and their means are over the atoms other than hydrogen. The mean bond length averages each kind of bond's median, and leaves out bonds to hydrogen. The formation energy is from the elements' crystals and molecules, with no correction. The electrons' responses are plain r²SCAN's. The spectrum is of independent electrons on a finer mesh, with the empty bands raised by HSE06's shift. The index is at 633 nm, from ε∞ in a finite field, with that spectrum's dispersion.", "check_against_measurements": {"summary": "Against measurements on deposited films, at their measured densities, this method's mean error, and its root-mean-square error in a change, were: Young's modulus 15% high and 31% (9 cases, and 4 with no value); index 31% high and 76% (10 cases, and 7 with no value); dielectric constant κ 4% low and 23% (13 cases, and 1 with no value). Over amorphous materials of all sorts, they were 1% high and 2% for 50 bond lengths, and 1% high and 13% for 53 coordination numbers. The index did no better than predicting no change. No formation energy or thermal conductivity was compared.", "properties": {"Young's modulus": {"bar": "missed, with an error in a change of 31%, against a bar of 22% and 143% for predicting no change", "least_change_taken_as_resolved": "37%"}, "dielectric constant κ": {"bar": "missed, with an error in a change of 23%, against a bar of 15% and 40% for predicting no change", "least_change_taken_as_resolved": "27%"}, "mean bond length": {"bar": "missed, with an error in a change of 2.7% among films, against a bar of 2% and 22% for predicting no change", "least_change_taken_as_resolved": "4%"}, "mean coordination number": {"bar": "missed, with an error in a change of 13% (15% among films), against a bar of 10% and 69% for predicting no change", "least_change_taken_as_resolved": "17%"}}, "failed": {"refractive index": "an error in a change of 76%, against a bar of 3.5% and 18% for predicting no change"}}, "atoms_in_the_cell": {"C": 33, "Si": 67}, "density_g_per_cm3": 2.203, "youngs_modulus_gpa": 120.667, "mean_coordination": 3.82, "mean_bond_length_angstrom": 2.087, "formation_energy_ev_per_atom": 0.36, "pressure_gpa": -5.915, "bulk_modulus_gpa": 60.404, "shear_modulus_gpa": 51.697, "failures": [], "structure_from_the_learned_potential": {"cubic_cell_side_angstrom": 11.975, "positions_angstrom": {"C": [[8.549, 7.561, 6.728], [4.101, 1.244, 8.939], [4.137, 5.801, 4.869], [6.211, 1.422, 1.514], [0.992, 3.521, 1.489], [6.744, 7.157, 4.378], [10.892, 9.01, 9.886], [2.863, 3.536, 4.216], [7.657, 8.333, 1.747], [8.944, 4.861, 5.045], [5.098, 11.949, 6.188], [6.123, 3.547, 3.725], [8.579, 2.123, 3.484], [2.333, 1.181, 6.223], [6.349, 8.849, 10.668], [4.482, 3.22, 6.656], [4.728, 11.314, 11.233], [3.823, 0.746, 3.315], [6.686, 10.513, 4.002], [8.144, 5.272, 2.217], [4.187, 8.548, 3.365], [3.716, 10.335, 8.402], [0.759, 1.404, 3.6], [2.138, 6.103, 2.608], [10.163, 10.139, 2.283], [5.399, 8.699, 6.219], [6.62, 11.428, 8.765], [7.655, 10.876, 0.655], [9.705, 7.357, 3.773], [3.975, 3.489, 1.507], [5.241, 6.147, 1.949], [2.723, 10.192, 5.513], [6.738, 1.587, 10.853]], "Si": [[1.934, 10.77, 8.553], [7.555, 4.765, 0.451], [7.259, 9.714, 9.17], [3.24, 0.352, 11.953], [9.493, 1.782, 1.84], [7.78, 9.058, 11.939], [4.579, 9.579, 1.799], [2.45, 5.053, 5.416], [11.064, 2.766, 6.112], [3.842, 3.952, 11.64], [8.516, 6.166, 10.392], [5.706, 3.66, 8.017], [1.541, 11.427, 6.219], [4.336, 1.674, 1.684], [11.044, 7.158, 0.92], [2.667, 9.621, 3.854], [2.449, 4.129, 2.469], [5.829, 8.855, 4.438], [5.413, 0.098, 4.339], [5.492, 4.303, 2.132], [4.608, 9.421, 11.417], [2.363, 8.341, 11.294], [11.642, 10.027, 3.351], [2.41, 1.721, 4.349], [2.896, 4.142, 7.536], [6.921, 6.758, 2.54], [4.178, 10.12, 6.659], [8.458, 6.746, 5.018], [9.191, 4.055, 6.749], [9.612, 1.036, 4.798], [4.619, 3.916, 4.871], [8.558, 6.026, 7.972], [5.311, 5.802, 0.046], [1.435, 6.724, 0.883], [6.708, 1.733, 3.328], [6.17, 5.988, 7.996], [3.055, 11.344, 2.2], [10.942, 4.418, 4.213], [7.627, 2.34, 7.468], [6.318, 7.013, 10.254], [7.603, 0.939, 9.365], [3.874, 6.695, 3.161], [2.279, 0.984, 9.533], [8.188, 10.934, 5.317], [11.835, 2.553, 2.505], [5.072, 2.508, 10.015], [4.782, 11.5, 9.317], [9.935, 5.872, 2.535], [7.452, 2.435, 0.412], [6.301, 0.135, 0.079], [1.309, 2.327, 7.341], [4.056, 1.382, 6.973], [9.245, 11.421, 1.488], [11.844, 0.09, 4.47], [6.833, 10.016, 2.182], [0.822, 6.149, 4.148], [8.005, 3.991, 3.7], [6.796, 0.016, 6.941], [9.469, 8.457, 2.305], [9.666, 9.099, 6.442], [9.848, 8.038, 11.077], [1.407, 4.422, 0.003], [0.722, 9.211, 9.902], [11.231, 8.064, 4.623], [9.691, 9.824, 8.806], [5.395, 6.771, 5.785], [6.899, 8.342, 7.317]]}}, "structure_relaxed_by_dft": {"cubic_cell_side_angstrom": 11.975, "positions_angstrom": {"C": [[8.57, 7.585, 6.753], [4.078, 1.239, 8.943], [4.162, 5.797, 4.875], [6.22, 1.459, 1.484], [1.013, 3.552, 1.457], [6.77, 7.167, 4.375], [10.828, 9.127, 9.925], [2.872, 3.555, 4.23], [7.66, 8.312, 1.741], [8.925, 4.901, 5.073], [5.077, 11.924, 6.175], [6.148, 3.539, 3.73], [8.609, 2.122, 3.459], [2.333, 1.202, 6.202], [6.314, 8.816, 10.682], [4.506, 3.209, 6.672], [4.713, 11.301, 11.252], [3.818, 0.736, 3.29], [6.7, 10.526, 3.981], [8.168, 5.255, 2.186], [4.251, 8.534, 3.375], [3.706, 10.302, 8.419], [0.749, 1.416, 3.597], [2.136, 6.11, 2.618], [10.11, 10.121, 2.257], [5.425, 8.71, 6.212], [6.579, 11.4, 8.748], [7.631, 10.866, 0.628], [9.74, 7.327, 3.77], [3.937, 3.484, 1.506], [5.262, 6.124, 1.96], [2.722, 10.199, 5.542], [6.798, 1.535, 10.808]], "Si": [[1.92, 10.79, 8.569], [7.658, 4.763, 0.382], [7.188, 9.683, 9.166], [3.199, 0.335, 11.936], [9.516, 1.766, 1.78], [7.766, 9.042, 11.934], [4.592, 9.565, 1.792], [2.471, 5.066, 5.439], [11.059, 2.803, 6.057], [3.826, 3.967, 11.62], [8.523, 6.171, 10.39], [5.751, 3.604, 8.029], [1.531, 11.445, 6.242], [4.319, 1.675, 1.65], [11.022, 7.081, 0.873], [2.792, 9.622, 3.901], [2.431, 4.145, 2.487], [5.875, 8.853, 4.438], [5.4, 0.096, 4.326], [5.352, 4.309, 2.254], [4.589, 9.408, 11.426], [2.288, 8.421, 11.408], [11.501, 10.12, 3.4], [2.43, 1.735, 4.341], [2.938, 4.188, 7.562], [6.946, 6.738, 2.539], [4.205, 10.137, 6.678], [8.472, 6.78, 5.032], [9.145, 4.025, 6.751], [9.583, 1.052, 4.824], [4.631, 3.913, 4.902], [8.562, 6.012, 7.975], [5.398, 5.698, 0.074], [1.442, 6.687, 0.874], [6.719, 1.728, 3.307], [6.163, 5.961, 8.03], [3.019, 11.309, 2.21], [10.861, 4.605, 4.376], [7.645, 2.267, 7.479], [6.293, 6.977, 10.297], [7.739, 0.81, 9.358], [3.888, 6.694, 3.17], [2.25, 0.997, 9.535], [8.176, 10.955, 5.303], [11.958, 2.351, 2.266], [5.1, 2.488, 10.029], [4.755, 11.492, 9.318], [9.962, 5.8, 2.511], [7.492, 2.421, 0.36], [6.295, 0.135, 0.055], [1.341, 2.391, 7.308], [4.051, 1.37, 6.969], [9.213, 11.417, 1.461], [11.826, 0.124, 4.525], [6.844, 10.009, 2.176], [0.843, 6.199, 4.226], [8.028, 4.002, 3.682], [6.771, 0.004, 6.94], [9.494, 8.396, 2.254], [9.641, 9.169, 6.5], [9.829, 8.061, 11.074], [1.28, 4.388, 11.794], [0.655, 9.279, 9.904], [11.271, 8.087, 4.594], [9.613, 10.088, 8.882], [5.417, 6.784, 5.772], [6.874, 8.269, 7.335]]}}, "run_times": ["melt and quenches on learned NEPs in LAMMPS, and an anneal on PET-MAD-S 1.6, 6 runs (100 atoms): 4,181 to 5,051 s each on 4 vCPUs (AMD EPYC).", "r²SCAN+rVV10 relaxation in VASP, 3 runs (100 atoms): 895 to 932 s each on 16 vCPUs (AMD EPYC).", "r²SCAN response to a field in VASP (100 atoms): 2,345 s on 16 vCPUs (AMD EPYC).", "r²SCAN+rVV10 force constants in VASP (100 atoms): 704 s on 16 vCPUs (AMD EPYC).", "r²SCAN+rVV10 elastic constants in VASP, 3 runs (100 atoms): 1,010 to 1,697 s each on 16 vCPUs (AMD EPYC).", "HSE06 levels in VASP, 2 runs (100 atoms): 84 to 98 s each on 16 vCPUs (AMD EPYC).", "r²SCAN optical spectrum in VASP, 2 runs (100 atoms): 400 to 420 s each on 16 vCPUs (AMD EPYC).", "r²SCAN response to a field in VASP, with no result: 75 s on 16 vCPUs (AMD EPYC)."]}